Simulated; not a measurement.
{"formula": "RhSi3P3", "space_group": "P1", "property": "Bader charges", "method": {"name": "r²SCAN, with Bader's analysis of the density", "program": "our DFT code", "known_error": "In our tests on over 100 crystals, our DFT code's and VASP's mean charges of an element differed by 0.01 e in the median, and by about 0.3 e at most, in perchlorates, where our DFT code's match a calculation with all the electrons."}, "notes": ["Sites are numbered by element in the order of the structure's list, and are given only where an element's atoms differ by 0.05 e or more.", "A Bader charge is not an oxidation state: in a salt it's usually smaller, and in an alloy it also counts how the atoms share the space.", "Our own script averages the atoms' charges, and gives any maximum of the density on a bond between two like atoms of a non-metal or metalloid to those atoms."], "caution": "The crystal's structure or ground state is in some doubt; see the notes after the results.", "values": {"mean_charges_e": {"Rh": -0.49, "Si": 0.92, "P": -0.76}, "charges_of_unlike_sites_e": {"Si1": 0.99, "Si2": 0.61, "Si3": 1.17, "P1": -0.45, "P2": -0.95, "P3": -0.88}, "mean_basin_volumes_Å3": {"Rh": 18.0, "Si": 13.5, "P": 19.3}}, "structure": {"cell": {"a": 4.895, "b": 4.915, "c": 5.513, "alpha": 108.88, "beta": 108.25, "gamma": 94.96}, "sites": [["Rh", "1a", 0, 0, 0], ["Si", "1a", 0.4031, 0.4073, 0.134], ["Si", "1a", 0.5843, 0.5987, 0.8643], ["Si", "1a", 0.7112, 0.1564, 0.6594], ["P", "1a", 0.1497, 0.7062, 0.6484], ["P", "1a", 0.2917, 0.8369, 0.3525], ["P", "1a", 0.8386, 0.2897, 0.3452]], "relaxed_in": "r²SCAN", "starting_structure": "a calculated one from the Alexandria database"}, "ground_state": {"method": "r²SCAN", "program": "our DFT code", "energy_above_hull_meV_per_atom": 115, "magnetic_order": "none"}, "notes_on_the_results": {"notes": ["The remaining notes are on the crystal's structure and ground state.", "The crystal lies 115 meV per atom above another structure of this formula, one from our own calculations in space group Cm.", "At its size, the gap in r²SCAN is typically 20 to 40% too narrow, by our tests, and can be under half the real one."]}, "run_times": {"this_property": ["Our DFT code, r²SCAN single point with Bader charges (7 atoms, 336 k-points): 33 s on 4 vCPUs (AMD EPYC)."]}}